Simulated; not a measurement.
{"layers_of": "NH3", "formula": "H3N", "series": "Only the coverage changes.", "face": "MnP-type RhSi(011)", "about": "Part of a network of reactions for the thermal atomic layer deposition of RhSi on itself. The slab was cut from the crystal at rev-vdW-DF2's lattice (a = 5.570, b = 3.107, c = 6.393 Å), and is 7.0 Å thick, with its lowest 50% of atoms held and Si outermost. In rev-vdW-DF2 it had the lowest surface energy of 38 endings of 9 low-index faces that aren't polar, each in its smallest cell, at chemical potentials midway between those of the film's equilibria with its two neighbouring solids. In rev-vdW-DF2's tests of this slab with Cl, CO and an adatom, a finer k-mesh than the energies' moved an energy of adsorption by up to 0.02 eV (1.2%), and more held layers by 0.05 eV (3.8%), where the percentages are of those energies' mean size. The film is taken to be this form of the crystal, though it may grow in another, or be amorphous.", "method": "Plane-wave PAW DFT in our DFT code. rev-vdW-DF2 made the structures and vibrations, from starts that learned potentials proposed, and r²SCAN+rVV10, optB88-vdW and RPBE are single points on those structures. optB88-vdW is close kin to rev-vdW-DF2, so their agreement shows little. RPBE has no dispersion, so it binds large fragments too weakly, to the slab and to each other. A star marks what is adsorbed. Energies are electronic, with no zero-point energy unless they say so. PET-MAD ran with D3 dispersion. The slab is Rh48Si48, with its lowest 48 atoms held, in a cell of 1.58 nm² by 22.5 Å, with a dipole correction. Its k-mesh is 2×2 shifted for structures and 2×2 shifted for energies, which are extrapolated from a Gaussian smearing of 0.2 eV. Each energy had a search for lower electronic states. rev-vdW-DF2's also tested for a magnet, and the other methods have spin only where it found one. Each layer is the lowest that was found with every copy whole and touching the slab, and with no atom of the slab over about 1.8 Å from its site. It has to repeat with the cell, so an order that doesn't fit is missed. Copies may not come within bonding distance, of about 1.25 single bonds, except by metal, Si or B atoms, or as bare P. Nothing here tests a layer against breaking up, or against a compound of the film.", "known_errors": ["Against 9 binding energies of H, O and small molecules on Ru, Rh and Ir, derived from measurements, the mean absolute error was 0.33 eV (29% of the mean size) in rev-vdW-DF2, 0.49 (43%) in r²SCAN+rVV10, 0.33 (29%) in optB88-vdW and 0.29 (25%) in RPBE. In rev-vdW-DF2, all of them were too strong. RPBE's error is mostly that of NH₃ and two alkanes, which it binds too weakly or not at all. In rev-vdW-DF2, 7 differences between them of over 0.2 eV (0.61 on average) were 25% off, and 100% had the right sign. So rev-vdW-DF2 missed our pass mark (0.2 eV and 25%, with differences under 50% off and 85% right in sign). Trends between faces are barely tested. No measured case had a halogen, a precursor or a large ligand, or was on Mo or a compound.", "Against the 7 densest layers seen in vacuum on Ru and Rh, the mean absolute error was 0.10 of a layer (17% of the mean size) in rev-vdW-DF2, 0.14 (23%) in r²SCAN+rVV10, 0.10 (17%) in optB88-vdW and 0.08 (14%) in RPBE. Ours end where one more molecule binds by under 30 kT, partly at assumed temperatures, and Cl's and Br's were 56% and 31% too dense in rev-vdW-DF2, though slow sticking may limit the measured ones. Against 2 measured falls of binding with coverage on Ru, the mean absolute error was 0.18 eV (41% of the mean size) in rev-vdW-DF2, 0.15 (34%) in r²SCAN+rVV10, 0.18 (40%) in optB88-vdW and 0.07 (16%) in RPBE. So rev-vdW-DF2 met our pass mark (20% in the layers, and 0.2 eV and 50% in the falls). No measured case was of a large ligand, or on Mo or a compound.", "For 42 random fragments and faces, a search twice as long from another seed differed by 0.010 eV a copy on average over 216 counts (4% of their mean change with coverage), and 0.24 at worst, where no atom of the slab had moved by over 0.8 Å. Where one had, it was 0.037 eV a copy on average over 69 counts (11% of their mean change with coverage), and 0.23 at worst.", "In 54 random cases with no spin in the narrower cells, VASP's r²SCAN+rVV10 gave the changes in a copy's mean energy with coverage within 0.011 eV of this program's on average (2.4% of their mean size), and 0.05 eV at worst."], "search": "At each count the learned potential PET-MAD began 80 to 96 relaxations, of ordered and random arrangements and of changes to the lowest. Another learned potential also ranked the lowest, with short anneals. DFT relaxed up to 4 of each count, and a lower one may exist.", "reaction": "NH3(g) → NH3*", "how_to_read": "A further copy's energy is the mean for those added since the row before. Structures have z from the clean slab's highest atom, and leave out H. Distances between copies leave out H. Only the last listed copy vibrates, with everything else still, and it needn't be a typical one.", "clean_face_in_rev-vdW-DF2": {"sides_Å": [[13.22, 0.0], [-5.57, 11.98]], "repeats_of_its_smallest_cell": 4, "work_function_eV": 4.84, "highest_atoms_Å": "Si 11.71 0.80 -1.38; Si 7.02 3.80 -1.38; Si -2.37 9.79 -1.38; Si 2.32 6.80 -1.38; Si 4.75 9.46 -1.38; Si 5.62 0.48 -1.38; Si 9.45 6.47 -1.38; Si 0.93 3.47 -1.38; Rh 2.45 9.17 -0.78; Rh 3.32 0.18 -0.78; Rh 7.15 6.17 -0.78; Rh -1.38 3.18 -0.78; Rh 7.72 1.59 -0.78; Rh 3.02 4.59 -0.78; Rh 6.85 10.58 -0.78; Rh -1.67 7.58 -0.78; Rh 4.15 11.64 -0.54; Rh 5.02 2.65 -0.54; Rh 8.85 8.64 -0.54; Rh 0.33 5.65 -0.54; Rh 4.55 7.17 -0.54; Rh -0.15 10.17 -0.54; Rh 9.24 4.18 -0.54; Rh 0.72 1.18 -0.54; Si 9.94 1.96 0.00; Si 5.25 4.96 0.00; Si -4.14 10.95 0.00; Si 0.55 7.96 0.00; Si 1.85 11.34 0.00; Si 2.72 2.35 0.00; Si 6.54 8.35 0.00; Si -1.97 5.35 0.00"}, "layers": [{"copies": 1, "per_nm²": 0.6, "each_further_copy_eV": {"rev-vdW-DF2": -1.16, "r²SCAN+rVV10": -1.31, "optB88-vdW": -1.14, "RPBE": -0.73, "range": "0.58 eV, 53% of their mean size (0.17 eV without RPBE)", "signs": "agree"}, "in_rev-vdW-DF2": {"copies_by_their_bonds": {"N to 1 Si": 1}, "bonds_to_the_slab_Å": {"N–Si": "1.98"}, "mean_bader_charge_e": 0.01, "work_function_eV": 4.08, "largest_move_of_a_slab_atom_Å": 0.08, "the_last_copy's_wavenumbers_cm-1": "84 88 115 348 684 698 1233 1566 1567 3273 3386 3403", "structure_Å": "N 0.95 7.72 2.00"}}, {"copies": 4, "per_nm²": 2.5, "each_further_copy_eV": {"rev-vdW-DF2": -0.94, "r²SCAN+rVV10": -1.05, "optB88-vdW": -0.92, "RPBE": -0.49, "range": "0.56 eV, 66% of their mean size (0.13 eV without RPBE)", "signs": "agree"}, "mean_of_all_copies_eV": {"rev-vdW-DF2": -0.99, "r²SCAN+rVV10": -1.12, "optB88-vdW": -0.97, "RPBE": -0.55}, "in_rev-vdW-DF2": {"copies_by_their_bonds": {"N to 1 Si": 4}, "bonds_to_the_slab_Å": {"N–Si": "1.99"}, "to_the_nearest_other_copy_Å": "5.57", "mean_bader_charge_e": -0.03, "work_function_eV": 2.49, "largest_move_of_a_slab_atom_Å": 0.09, "the_last_copy's_wavenumbers_cm-1": "94 109 120 334 687 689 1190 1548 1553 3240 3357 3402", "structure_Å": "N 10.52 1.63 1.93; N 5.82 4.63 1.93; N 1.12 7.63 1.93; N -3.57 10.62 1.93"}}, {"copies": 6, "per_nm²": 3.8, "each_further_copy_eV": {"rev-vdW-DF2": -0.43, "r²SCAN+rVV10": -0.46, "optB88-vdW": -0.42, "RPBE": 0.02, "range": "0.48 eV, 144% of their mean size (0.04 eV without RPBE)", "signs": "too near zero to tell"}, "mean_of_all_copies_eV": {"rev-vdW-DF2": -0.81, "r²SCAN+rVV10": -0.9, "optB88-vdW": -0.79, "RPBE": -0.36}, "in_rev-vdW-DF2": {"copies_by_their_bonds": {"N to 1 Si": 6}, "bonds_to_the_slab_Å": {"N–Si": "2.00 to 2.05"}, "to_the_nearest_other_copy_Å": "4.29 to 4.96", "mean_bader_charge_e": -0.08, "work_function_eV": 2.05, "largest_move_of_a_slab_atom_Å": 0.09, "the_last_copy's_wavenumbers_cm-1": "79 114 123 279 625 646 1155 1520 1558 3183 3305 3374", "structure_Å": "N 1.06 7.65 1.95; N 10.45 1.66 1.95; N 5.90 8.80 1.94; N 6.08 4.51 1.91; N 2.08 2.81 1.94; N -3.31 10.51 1.91"}}, {"copies": 8, "per_nm²": 5.1, "each_further_copy_eV": {"rev-vdW-DF2": -0.39, "r²SCAN+rVV10": -0.39, "optB88-vdW": -0.38, "RPBE": 0.08, "range": "0.47 eV, 152% of their mean size (0.01 eV without RPBE)", "signs": "differ, but only by RPBE's"}, "mean_of_all_copies_eV": {"rev-vdW-DF2": -0.7, "r²SCAN+rVV10": -0.77, "optB88-vdW": -0.69, "RPBE": -0.25}, "in_rev-vdW-DF2": {"copies_by_their_bonds": {"N to 1 Si": 8}, "bonds_to_the_slab_Å": {"N–Si": "2.04"}, "to_the_nearest_other_copy_Å": "4.30 to 4.31", "mean_bader_charge_e": -0.12, "work_function_eV": 1.91, "largest_move_of_a_slab_atom_Å": 0.09, "the_last_copy's_wavenumbers_cm-1": "64 113 127 280 638 665 1163 1517 1533 3168 3293 3363", "structure_Å": "N -3.40 10.51 1.93; N 1.14 11.85 1.93; N 2.01 2.86 1.93; N 1.29 7.51 1.93; N -2.68 5.86 1.93; N 5.99 4.51 1.93; N 5.84 8.86 1.93; N 10.69 1.52 1.93"}}], "denser_layers": "With 9 copies DFT's relaxations left no such layer: a copy rose out of contact with the slab (3 starts). So the last row is where the search ended, and a real layer may saturate before or after it.", "lower_structures": ["In rev-vdW-DF2, with 8 in the cell, a start in which a copy rose out of contact with the slab ended 0.15 eV a cell lower, so that layer is at best metastable."], "whether_the_methods_agree_on_further_copies": {"margin_eV": 0.05, "on_each_member's_sign": {"agree": 2, "disagree": 1, "too_close_to_tell": 1}, "on_each_pair's_order": {"agree": 5, "disagree": 0, "too_close_to_tell": 1}}, "at_equilibrium": {"about": "Which of these counts, or none, has the lowest free energy under 10 Pa of NH3 as an ideal gas. Every copy is given the last one's harmonic vibrations, or the nearest row's where that copy isn't bound as most are, with modes under 50 cm⁻¹ raised to that. The entropy of their arrangement is left out, so it's rough, and it says nothing of how fast the layer forms, or of whether it reacts instead.", "°C": [200, 300, 400], "copies": {"rev-vdW-DF2": [1, 0, 0], "r²SCAN+rVV10": [1, 0, 0], "optB88-vdW": [0, 0, 0], "RPBE": [0, 0, 0]}, "the_next_lowest_in_rev-vdW-DF2": ["0, at +0.01 eV a cell", "1, at +0.21 eV a cell", "1, at +0.42 eV a cell"]}, "run_times": ["a search for a fragment's layers with the learned potential PET-MAD (144 atoms): 2,629 s on 16 vCPUs (AMD EPYC).", "anneals by molecular dynamics, and relaxations with a learned potential, and not DFT, 5 runs (100 to 132 atoms): 108 to 133 s each on one shared H100.", "relaxations with a learned potential, and not DFT, 5 runs (100 to 132 atoms): 1 to 3 s each on one shared H100.", "rev-vdW-DF2 relaxation of a slab in our DFT code, 19 runs (96 to 132 atoms): 34 to 580 s each on 16 vCPUs (AMD EPYC, Intel Xeon).", "rev-vdW-DF2 single point on a slab in our DFT code, with a search for lower electronic states, 6 runs (96 to 128 atoms): 20 to 404 s each on 16 vCPUs (AMD EPYC).", "r²SCAN+rVV10 single point on a slab in our DFT code, with a search for lower electronic states, 5 runs (96 to 128 atoms): 98 to 348 s each on 16 vCPUs (AMD EPYC, Intel Xeon).", "optB88-vdW single point on a slab in our DFT code, with a search for lower electronic states, 5 runs (96 to 128 atoms): 34 to 85 s each on 16 vCPUs (AMD EPYC).", "RPBE single point on a slab in our DFT code, with a search for lower electronic states, 5 runs (96 to 128 atoms): 19 to 45 s each on 16 vCPUs (AMD EPYC).", "rev-vdW-DF2 force constants of an adsorbate by finite differences in our DFT code, 4 runs (100 to 128 atoms): 618 to 658 s each on 16 vCPUs (AMD EPYC)."]}